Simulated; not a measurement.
{"formula": "NaPrO2", "space_group": "I4_1/amd", "property": "point defect", "of": {"defect": "Mg on Na's site"}, "method": {"name": "r²SCAN supercell at one k-point, searched from several starting structures in PBEsol, corrected for its size, and set against HSE06's band edges", "program": "VASP 6.6.1, with our DFT code for the band edges and the permittivity, and pydefect 0.10.1 for the correction"}, "notes": ["Charges from +1 to −1 were calculated, in a supercell of 64 atoms whose images lie 9.6 Å apart. There, at one mean-value k-point, away from Γ, VASP relaxed ten defect structures with PBEsol, and then, with r²SCAN, the best at each charge that the defect held. A relaxation stops, often at its first step in the second functional, once it is predicted to gain under 4 meV more in the first or 8 meV in the second, and that gain is counted. One that runs out of steps may have up to 50 meV left. The size correction (after Kumagai and Oba) uses a static permittivity of 14 to 27 by axis.", "Aligned by the mean electrostatic potential, HSE06's valence-band top lies 0.74 eV below r²SCAN's, and its conduction-band bottom 0.11 eV above r²SCAN's, whose gap is 3.89 eV with the supercell's settings. The 4f electrons of Pr are held in the core, so any band edge, level or trapping that they would bring is left out. Unless it is said below, a deep level stays put while those edges move, so its depth changes by that edge's shift.", "The competing phases have Pr only as trivalent, so a real phase with another valence could raise the defect's least cost.", "The remaining notes are on the crystal's structure and ground state.", "Pr is calculated as trivalent, with its 4f electrons held in the core, so their moment and levels are left out. Its PAW file is pslibrary's, regenerated with an added f projector that was set by agreement with VASP.", "Pr's filled 4f level can really lie above the anions' bands, and narrow the gap greatly.", "The gap in r²SCAN is usually too narrow, unless a real 4f level lies inside it."], "caution": "Some of these results are doubtful; see the notes after them.", "structure": {"origin_choice": 2, "cell": {"a": 4.784, "c": 11.135}, "sites": [["Na", "4a", 0, 0.75, 0.125], ["Pr", "4b", 0, 0.25, 0.375], ["O", "8e", 0, 0.25, 0.156]], "relaxed_in": "r²SCAN", "starting_structure": "a calculated one from the Materials Project"}, "values": {"host_band_gap_eV": 4.74, "stable_charges": [1, 0], "further_charges_may_be_stable": true, "transition_levels": [{"charges": "+1/0", "above_valence_band_eV": null, "below_conduction_band_eV": null}], "formation_energy_with_fermi_level_at_valence_band_top_eV": {"+1": -2.4, "0": null, "-1": 7.42}, "formation_energy_with_fermi_level_in_mid_gap_eV": -0.03, "growth_for_these_energies": {"favours_the_defect": "most", "chemical_potentials_from_elements_at_0_K_eV": {"Mg": -1.17, "Na": 0.0}, "in_equilibrium_with": ["elemental Na", "solid Pr₂O₃ from the Materials Project", "solid MgO from the Materials Project"]}}, "ground_state": {"method": "r²SCAN", "program": "our DFT code", "energy_above_hull_meV_per_atom": 0, "magnetic_order_without_4f_moments": "none"}, "notes_on_the_results": {"notes": ["The level (+1/0) isn't settled: at a charge of 0, the search for a trapped electron found only one that has at most a quarter of its orbital on any one atom, and whose depth this method can't give. It isn't known whether the defect can turn negative.", "At a charge of +1, it has 4 O at 2.10 Å, where Na had 4 O at 2.42 Å.", "At a charge of −1 it or the atoms near it can rearrange, but the best such structure that was found misses being stable by 0.37 eV where it comes nearest: it has 2 O at 2.04 Å, where Na had 4 O at 2.42 Å (of which 2 O are now 3.21 to 3.26 Å away), and lies 0.3 Å off the site.", "These further numbers aren't settled. At a charge of 0 the search for a trapped electron found one that is bound by 0.19 eV, but only 13% of it lies on its leading atom. The distortion that traps the electron costs 0.99 eV, so that its light would peak at 3.56 eV.", "These numbers aren't settled, and are only for information. With the Fermi level at the valence-band top, the formation energy came out at 2.32 eV or less at a charge of 0. A bound isn't a run's energy, but that of the next charge with a weakly bound carrier added.", "O₂ is taken as no richer than at 1000 K and 1 bar, and all else is at 0 K. With the Fermi level less than 2.40 eV above the valence-band top its energy is below zero, so it would form until it had pushed the Fermi level back.", "Only the nearest neighbours are listed, so longer bonds may be left out. HSE06 often makes so wide a gap too narrow, by a few tenths of an eV or, in the widest, by over 2 eV, so levels may lie further from one edge or both than is given, and one just inside the true gap may be missed. The edges' error also passes into the formation energies of charged states, and of those with a shallow or localised carrier.", "The remaining notes are on the crystal's structure and ground state.", "Learned potentials relaxed some other structures of this formula and put them higher, and DFT didn't calculate them, so one may still be lower."], "on_the_method": {"known_error": "Twenty donors' levels were 0.15 eV from measured ones on average, but the seven deeper than 0.1 eV were 0.4 off and the worst 1.4; formation energies were 0.5 eV off for Schottky and Frenkel pairs, nearly all in halides, and a like calculation of neutral oxygen vacancies was 0.8 eV off."}}, "run_times": {"this_property": ["Our DFT code, r²SCAN single point (8 atoms, 75 k-points): 6 s on 4 vCPUs (Intel Xeon).", "Our DFT code, HSE06 single point with band energies (8 atoms, 75 k-points, bands at 2 k-points): 24 s on 16 vCPUs (AMD EPYC).", "Our DFT code, r²SCAN single point with band energies (8 atoms, 147 k-points, bands at 4 k-points): 8 s on 4 vCPUs (Intel Xeon).", "Our DFT code, r²SCAN DFPT Γ-point phonons, permittivity and Born charges with their ground state (8 atoms, 75 k-points, 144-point k-mesh for the field's response in a reduced basis, 384-point k-mesh for the sum of the electric susceptibility): 3.3 min on 4 vCPUs (AMD EPYC).", "pydefect, finite-size charge corrections, 13 runs: 2 to 4 s each on 4 vCPUs (Intel Xeon), summing to 31 s.", "Its runs, timed or not, include those on the perfect crystal, and any on an element, but not those behind its hull of competing phases."]}}